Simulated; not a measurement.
{"formula": "PmDyO2Se", "space_group": "P2_1/m", "property": "relaxed structure and formation energy", "method": {"name": "r²SCAN", "program": "our DFT code", "known_error": "On compounds of trivalent lanthanides with 4f in the core in our tests, it missed measured volumes by 1.5% and five formation enthalpies by 0.1 eV per atom on average. Its competing phases and elements may have used any of our builds. Put on one zero, their energies agreed within 0.13 meV per atom in nine of ten, but about one magnetic run in fifty ended in another state."}, "notes": ["A learned potential took the relaxation's first steps, and DFT finished it. No distortion of lower symmetry was looked for, except any that an order of spins or orbitals brings, so the crystal may be unstable against one.", "The hull is built from a list of measured and predicted phases of these elements, in the same method. Most of those were relaxed by a learned potential and then loosely by DFT, which in a few left the potential's cell as it was.", "The density takes Pm's mass number as 145.", "A label such as O1 counts that element's sites, in the structure's order.", "Our list of phases has no other structure of this formula, so none was compared.", "Pm and Dy are calculated as trivalent, with their 4f electrons held in the core, so those moments and levels are left out. Their PAW files are pslibrary's, regenerated with an added f projector that was set by agreement with VASP.", "Holding 4f in the core leaves false steps in formation energy from one lanthanide to the next. In our tests against measurement, and relative to La₂O₃, the sesquioxides in plain r²SCAN are bound too weakly by 0.4 eV for each Pr, 0.25 for Nd and 0.1 for Sm, and too strongly by up to 0.1 for Tb to Er and 0.2 for Tm. Gd's and Lu's, with 4f in the valence, are 0.15 and 0.2 too weak on that scale. The steps are smaller in alloys. The energy above the hull mostly cancels these steps. A frozen 4f shell overstates the lanthanides' contraction. In our r²SCAN tests against measured cells, insulators' volumes were typically 2% too large with Pr or Nd and 1 to 2% too small with Dy to Tm, against 0.5% too large with Y, La or Lu.", "Promethium has no stable isotope, so this crystal is radioactive.", "The gap in r²SCAN is usually too narrow, but the 4f levels that are left out, above all Pr's and Tb's, can really lie inside a wide gap, and make the real one narrower still."], "structure": {"cell": {"a": 6.56, "b": 4.048, "c": 7.682, "beta": 107.74}, "sites": [["Pm", "2e", 0.1882, 0.25, 0.4269], ["Dy", "2e", 0.1736, 0.25, 0.9185], ["O", "2e", 0.9832, 0.25, 0.6278], ["O", "2e", 0.986, 0.25, 0.1145], ["Se", "2e", 0.5478, 0.25, 0.2549]], "relaxed_in": "r²SCAN", "before_relaxation": {"source": "a calculated one from the Alexandria database", "space_group": "P2_1/m", "cell": {"a": 6.592, "b": 4.07, "c": 7.722, "beta": 107.7}, "sites": [["Pm", "2e", 0.1876, 0.25, 0.4269], ["Dy", "2e", 0.1736, 0.25, 0.9182], ["O", "2e", 0.9826, 0.25, 0.627], ["O", "2e", 0.9867, 0.25, 0.1152], ["Se", "2e", 0.5474, 0.25, 0.255]]}}, "values": {"formation_energy_eV_per_atom": -3.39, "energy_above_hull_meV_per_atom": 11, "band_gap_eV": 3.03, "gap_is_direct": false, "least_direct_gap_eV": 3.37, "density_g_per_cm3": 7.15, "volume_Å3_per_atom": 19.43, "magnetic_order_without_4f_moments": "none", "dimensions_of_bonding": 3, "is_polar": false, "nearest_neighbours_Å": {"Dy–O": 2.2, "Pm–O": 2.29, "Dy–Se": 2.97}, "neighbours": {"Pm": "4 O (2 at 2.29, 1 at 2.33 and 1 at 2.36 Å) and 3 Se (1 at 3.04 and 2 at 3.24 Å) [1 more Se at 4.00 Å]", "Dy": "4 O (1 at 2.20, 1 at 2.22 and 2 at 2.26 Å) and 3 Se (1 at 2.97 and 2 at 3.27 Å)", "O1": "1 Dy at 2.20 Å and 3 Pm (2 at 2.29 and 1 at 2.33 Å)", "O2": "3 Dy (1 at 2.22 and 2 at 2.26 Å) and 1 Pm at 2.36 Å", "Se": "3 Dy (1 at 2.97 and 2 at 3.27 Å) and 3 Pm (1 at 3.04 and 2 at 3.24 Å)"}, "shortest_distances_of_other_pairs_Å": {"Dy–Dy": 3.55, "Pm–Dy": 3.6, "Pm–Pm": 3.62}, "lowest_mixture_of_other_formulas": [{"formula": "Dy2O2Se", "space_group": "P-3m1", "share_of_atoms": 0.5, "formation_energy_eV_per_atom": -3.463, "structure_is_from": "the Materials Project"}, {"formula": "Pm2O2Se", "space_group": "P-3m1", "share_of_atoms": 0.5, "formation_energy_eV_per_atom": -3.338, "structure_is_by_analogy": true}], "energy_above_that_mixture_meV_per_atom": 11}, "notes_on_the_results": {"notes": ["Through its 4 O and 3 Se, Pm shares a face with 1 Dy, edges with 6 Pm and 3 Dy, and corners with 6 Dy. Through its 4 O and 3 Se, Dy shares a face with 1 Pm, edges with 3 Pm and 6 Dy, and corners with 6 Pm.", "The formation energy is relative to double hcp Pm, hcp Dy (taken without spin, though weak 5d moments would lower that metal by about 20 meV per atom in r²SCAN with 4f frozen), O₂ molecules and trigonal Se.", "No moments survive from a start with parallel spins.", "The band gap is indirect, from the zone-boundary point k = (0.5, 0, −0.5) to a point near k = (0.49, 0.42, −0.5). The least direct gap lies at the zone-boundary point k = (0.5, 0, 0). Here k is in the reciprocal axes of the conventional cell."]}, "run_times": {"relaxation_and_ground_state": ["The learned potential PET-OMat, first guess at the structure, which DFT may not use (10 atoms): 11 s on 4 vCPUs (AMD EPYC).", "Our DFT code, r²SCAN single point, 2 runs (10 atoms): 14 s (50 k-points, spin-polarised) and 28 s (200 k-points) on 4 vCPUs (Intel Xeon).", "Our DFT code, r²SCAN relaxation (10 atoms, 50 k-points, 6 steps): 25 s on 4 vCPUs (Intel Xeon).", "Our DFT code, r²SCAN single point with band energies (10 atoms, 50 k-points, bands at 122 k-points): 9 s on 16 vCPUs (Intel Xeon).", "Our DFT code, r²SCAN single point with band energies, 2 runs (10 atoms, 50 k-points): 18 s (bands at 45 k-points) and 20 s (bands at 53 k-points) on 4 vCPUs (Intel Xeon).", "Together these used 10 vCPU-minutes."]}}